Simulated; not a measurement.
{"formula": "MgSc2Se4", "space_group": "Fd-3m", "property": "point defect", "of": {"defect": "Se vacancy"}, "method": {"name": "HSE06 supercell at one k-point, with the atoms held where r²SCAN left them after a search in PBEsol, and corrected for its size", "program": "VASP 6.6.1, with our DFT code for the band gap and the permittivities, and pydefect 0.10.1 for the correction", "known_error": "Seven anion vacancies' levels were 0.5 eV from measured ones on average."}, "notes": ["Charges from +2 to 0 were calculated, in a supercell of 56 atoms whose images lie 11.2 Å apart. There, at one mean-value k-point, away from Γ, VASP relaxed eight defect structures with PBEsol, and then, with r²SCAN, the best at each charge that the defect held. A relaxation stops, often at its first step in the second functional, once it is predicted to gain under 4 meV more in the first or 8 meV in the second, and that gain is counted. One that runs out of steps may have up to 50 meV left. The size correction (after Kumagai and Oba) uses a static permittivity of 14.6.", "Only the nearest neighbours are listed, so longer bonds may be left out.", "A shallow level's depth isn't the hybrid's own, since the model takes its mass and permittivity from the study in r²SCAN.", "The remaining notes are on the crystal's structure and ground state.", "The gap in r²SCAN is typically 20 to 30% too narrow, by our tests."], "caution": "Some of these results are doubtful; see the notes after them.", "values": {"host_band_gap_eV": 2.03, "stable_charges": [2, 1, 0], "further_charges_may_be_stable": true, "transition_levels": [{"charges": "+2/+1", "above_valence_band_eV": 1.9, "below_conduction_band_eV": 0.13, "kind": "shallow donor"}, {"charges": "+1/0", "above_valence_band_eV": 1.92, "below_conduction_band_eV": 0.11}]}, "structure": {"origin_choice": 2, "cell": {"a": 11.176}, "sites": [["Mg", "8a", 0.125, 0.125, 0.125], ["Sc", "16d", 0.5, 0.5, 0.5], ["Se", "32e", 0.2575, 0.2575, 0.2575]], "relaxed_in": "r²SCAN", "starting_structure": "a calculated one from the Materials Project"}, "ground_state": {"method": "r²SCAN", "program": "our DFT code", "energy_above_hull_meV_per_atom": 0, "magnetic_order": "none"}, "notes_on_the_results": {"notes": ["VASP then ran HSE06 on two of the defect's structures and on the perfect cell, with the atoms held. Those are the states that were stable in r²SCAN or might become so, and the hybrid hasn't tested any other charge. The valence-band top is the perfect cell's highest level, moved by r²SCAN's step from its k-point to the true top, and the gap of 2.0 eV is HSE06's by our DFT code.", "As the Fermi level rises through the gap, the defect's charge goes from +2 to +1, then 0. (+2/+1) is shallow: no deeper state of its electron was found, and a hydrogen-like model with a calculated band mass of 0.52 free-electron masses binds it by roughly 0.13 eV. (+1/0) lies 1.92 eV above the valence-band top and 0.11 eV below the conduction-band bottom. No negative state was found to be stable in the gap.", "Counting from the valence-band top, the study from r²SCAN's energies, in the same gap, has (+2/0) at 1.84 eV.", "At a charge of +2, one Mg atom nearby moves 1.8 Å away from the site, and then has 6 Se at 2.62 to 3.11 Å. At a charge of 0, its nearest Mg (at first 2.57 Å away) moves about 0.8 Å inwards, and its 3 nearest Sc (at first 2.71 Å away) move about 0.05 Å outwards.", "No run was made at a negative charge, since the search stops where PBEsol shows no level of the defect's own for more electrons, so such a state isn't ruled out.", "The remaining notes are on the crystal's structure and ground state.", "Learned potentials relaxed some other structures of this formula and put them higher, and DFT didn't calculate them, so one may still be lower."]}, "run_times": {"this_property": ["Our DFT code, r²SCAN single point (14 atoms, 3×3×3 k-mesh): 5 s on 4 vCPUs (AMD EPYC 9R45).", "Our DFT code, HSE06 single point (14 atoms, 3×3×3 k-mesh): 29 s on 16 vCPUs (AMD EPYC).", "Our DFT code, r²SCAN single point with band energies (14 atoms, 4×4×4 k-mesh, bands at 4 k-points): 10 s on 4 vCPUs (AMD EPYC).", "Our DFT code, r²SCAN DFPT Γ-point phonons, permittivity and Born charges with their ground state (14 atoms, 4×4×4 k-mesh, further k-points of its own for the field's response): 1.8 min on 4 vCPUs (AMD EPYC 9R45).", "pydefect, finite-size charge corrections, 6 runs: 2 to 3 s each on 4 vCPUs (AMD EPYC), summing to 16 s.", "Its runs, timed or not, include those on the perfect crystal, and the semilocal search for the defect's structures."]}}